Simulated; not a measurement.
{"subject": "Segregation of Ga to the coincidence interface of Cu(111) with Si-terminated 3C-SiC(111)", "series": ["Guests at the coincidence interface of Cu(111) with Si-terminated 3C-SiC(111), in which the guest changes", "Ga at the interfaces of Cu (fcc), in which the other material or the faces that meet changes"], "method": "Plane-wave PAW r²SCAN, at a cutoff of 450 eV, with no spin–orbit coupling, zero-point energy or entropy. The periodic cell has 163 sites and one guest for every 0.72 nm² of the interface, 9.1 Å from its images. Its size is fixed, and its second interface, whose atoms are held, is 14.4 Å away across the Cu. The learned potential PET-MAD proposed forms at the interface from 25 starts. r²SCAN relaxed 7 of those forms, mostly the likeliest to be lowest. The perfect crystal, in a cell of 108 sites, was searched likewise. The starts had the guest both on sites and in holes, and an atom that it replaces goes to the perfect crystal. A guest beside a vacancy wasn't tried, and a large one may lie lower there. Nor was it tried on the sites of the SiC or inside that, where it may lie lower. Relaxations ran to 0.015 eV/Å, looser than the program's default, on 6 k-points with a Gaussian smearing of 0.25 eV. Each energy is a single point on 34 k-points, at a smearing of 0.15 eV, with a search for lower electronic states, extrapolated to no smearing. In those the program solves a few k-points and interpolates to the rest, which isn't its default, and the search's trials take a coarser mesh. The other cells' meshes are about as dense. The other methods are such single points on r²SCAN's lowest structures, scaled to their own volume of Cu: PBEsol (390 eV, lengths × 0.9964) and RPBE (390 eV, lengths × 1.0269). Neighbours are an element's atoms up to 1.25 times as far as its nearest. A segregation energy is a form's energy less that of the guest's lowest form in the perfect crystal, so a negative one means that the interface binds it. Whether the guest would dissolve or precipitate isn't tested.", "known_errors": "In our tests on 6 cases at interfaces, twice the area moved the lowest segregation energy by 0.04 eV on average (8% of the mean size, and at most 0.11 eV), and the change in the work of separation by 0.07 eV on average (8% of the mean size, and at most 0.18 eV). Harder searches on other potentials found a form over 0.05 eV lower, in the bulk or at the interface, in none of 20 random cases, and on the faces in 4 of 20. None of those tests had a compound wire or SiO2. ", "lab_check": "Too few measurements could be compared to pass or fail our segregation energies at interfaces. Against the only one, a loosely measured enthalpy at Al's interface with Al₂O₃, r²SCAN bound the guest too weakly, by 57% of the measured size.", "clean_interface": {"method": "r²SCAN", "surface_cells_of_wire_and_partner": [13, 9], "angle_between_their_shortest_lattice_vectors_deg": 13.9, "wire_strain_percent": 0, "partner_principal_strains_percent": [-1.4, -1.4], "wire_thickness_A": 14.4, "partner_thickness_A": 10.3, "wire_atoms_in_a_full_layer": 13, "wire_atoms_added_at_the_interface": 0, "wires_outer_layers": [{"atoms": 13, "spacing_from_the_partners_first_layer_A": 2.2}], "pairs_across_the_interface": {"Cu-C": {"shortest_A": 2.81}, "Cu-Si": {"shortest_A": 2.33, "within_2.92_A": {"pairs_per_nm2": 26.4, "mean_A": 2.55}}}, "work_of_separation_J_m2": 3.3, "work_of_parting_one_layer_within_the_wire_J_m2": 2.95, "found_by": "learned potentials' searches over translations and the number of the wire's atoms, with the lowest forms relaxed in r²SCAN. The orientation and termination were chosen, and the interface was kept sharp."}, "in_the_perfect_crystal": [{"form": "in place of Cu", "r²SCAN": {"site_without_the_guest": {"neighbours": "12 Cu at a mean 2.53 Å", "Voronoi_volume_A3": 11.4}, "guest_to_neighbours_A": {"Cu": [2.55, 2.55, 2.55, 2.55, 2.55, 2.55, 2.55, 2.55, 2.55, 2.55, 2.55, 2.55]}, "guest_Voronoi_volume_A3": 11.7, "largest_move_of_the_host_A": 0.02, "guest_Bader_charge_e": 0.27}}], "at_the_interface": [{"form": "in place of Cu, 1.2 Å from the plane", "such_places_per_nm2": 1.39, "r²SCAN": {"site_without_the_guest": {"neighbours": "1 Si at a mean 2.33 Å and 9 Cu at a mean 2.52 Å", "Voronoi_volume_A3": 11.9}, "guest_to_neighbours_A": {"Si": [2.42], "Cu": [2.5, 2.5, 2.5, 2.55, 2.55, 2.55, 2.58, 2.58, 2.58]}, "guest_Voronoi_volume_A3": 12.6, "largest_move_of_the_host_A": 0.1, "guest_Bader_charge_e": 0.07, "segregation_energy_eV": -0.06}}, {"form": "in place of Cu, 3.2 Å from the plane (the tightest site)", "such_places_per_nm2": 4.17, "r²SCAN": {"site_without_the_guest": {"neighbours": "12 Cu at a mean 2.53 Å", "Voronoi_volume_A3": 11.4}, "guest_to_neighbours_A": {"Cu": [2.52, 2.53, 2.54, 2.54, 2.54, 2.54, 2.55, 2.55, 2.56, 2.56, 2.58, 2.61]}, "guest_Voronoi_volume_A3": 11.7, "largest_move_of_the_host_A": 0.04, "guest_Bader_charge_e": 0.25, "segregation_energy_eV": 0.01}}, {"form": "in place of Cu, 3.2 Å from the plane", "such_places_per_nm2": 4.17, "r²SCAN": {"site_without_the_guest": {"neighbours": "12 Cu at a mean 2.52 Å", "Voronoi_volume_A3": 11.4}, "guest_to_neighbours_A": {"Cu": [2.51, 2.52, 2.53, 2.53, 2.54, 2.54, 2.54, 2.55, 2.56, 2.56, 2.58, 2.59]}, "guest_Voronoi_volume_A3": 11.7, "largest_move_of_the_host_A": 0.04, "guest_Bader_charge_e": 0.23, "segregation_energy_eV": 0.01}}, {"form": "in place of Cu, 3.2 Å from the plane", "such_places_per_nm2": 1.39, "r²SCAN": {"site_without_the_guest": {"neighbours": "12 Cu at a mean 2.53 Å", "Voronoi_volume_A3": 11.5}, "guest_to_neighbours_A": {"Cu": [2.54, 2.54, 2.54, 2.54, 2.54, 2.54, 2.57, 2.57, 2.57, 2.57, 2.57, 2.57]}, "guest_Voronoi_volume_A3": 11.8, "largest_move_of_the_host_A": 0.04, "guest_Bader_charge_e": 0.26, "segregation_energy_eV": 0.01}}, {"form": "in place of Cu, 3.2 Å from the plane", "such_places_per_nm2": 4.17, "r²SCAN": {"site_without_the_guest": {"neighbours": "12 Cu at a mean 2.54 Å", "Voronoi_volume_A3": 11.6}, "guest_to_neighbours_A": {"Cu": [2.52, 2.53, 2.53, 2.53, 2.54, 2.54, 2.56, 2.58, 2.58, 2.58, 2.63, 2.64]}, "guest_Voronoi_volume_A3": 11.9, "largest_move_of_the_host_A": 0.04, "guest_Bader_charge_e": 0.26, "segregation_energy_eV": 0.02}}, {"form": "in place of Cu, 3.2 Å from the plane", "such_places_per_nm2": 4.17, "r²SCAN": {"site_without_the_guest": {"neighbours": "12 Cu at a mean 2.54 Å", "Voronoi_volume_A3": 11.5}, "guest_to_neighbours_A": {"Cu": [2.51, 2.52, 2.53, 2.54, 2.54, 2.54, 2.55, 2.56, 2.57, 2.57, 2.6, 2.65]}, "guest_Voronoi_volume_A3": 11.8, "largest_move_of_the_host_A": 0.05, "guest_Bader_charge_e": 0.26, "segregation_energy_eV": 0.02}}, {"form": "in place of Cu, 1.1 Å from the plane (the roomiest site)", "such_places_per_nm2": 4.17, "r²SCAN": {"site_without_the_guest": {"neighbours": "9 Cu at a mean 2.54 Å, 3 Si at a mean 2.83 Å and 3 C at a mean 3.37 Å", "Voronoi_volume_A3": 12.4}, "guest_to_neighbours_A": {"Cu": [2.45, 2.5, 2.51, 2.51, 2.52, 2.54, 2.55, 2.6, 2.61], "Si": [2.77, 2.89, 3.22], "C": [3.25, 3.54, 3.64]}, "guest_Voronoi_volume_A3": 12.8, "largest_move_of_the_host_A": 0.09, "guest_Bader_charge_e": 0.26, "segregation_energy_eV": 0.14}}], "lowest_form": {"segregation_energy_eV": {"r²SCAN": -0.06, "PBEsol": 0.0, "RPBE": -0.07}, "agreement": "In r²SCAN and RPBE the interface binds the guest. In PBEsol the value is within 0.05 eV of zero. They span 0.07 eV, or 100% of the largest."}, "cohesion": {"method": "The cell is parted between its two materials by 13 Å of vacuum, with a dipole correction, and relaxed. The change in the work of separation is the guest's energy on the faces less that in its lowest form at the interface (Rice and Wang's measure), so a positive one strengthens it and a negative one embrittles it. This is ideal brittle parting, with no plasticity, and it matters only as far as the guest gathers there. r²SCAN relaxed 3 of the potential's forms on the faces. The two materials stay joined at the cell's second interface.", "lab_check": "This sort missed its lab check, of the sign of a guest's effect on adhesion. With the guest in the lowest form that counted on either face, r²SCAN (in some cases r²SCAN+rVV10) had the right sign in 12 of 13 cases where it lowers a measured adhesion, and in 6 of 11 where it raises one (3 of 11 before we found values on oxides' faces unsound, and stopped counting them). With the guest kept on the wire's face those were 9 of 13 and 9 of 11. Most of the measurements are loose, and a bare face can be far more reactive than a real one.", "doubts": ["Some of these results are doubtful; see the notes after them."], "with_the_guest_on_the_face_of_the_wire": {"form": "in place of Cu, 0.2 Å beyond the outermost plane of the face of Cu", "r²SCAN": {"site_without_the_guest": {"neighbours": "9 Cu at a mean 2.52 Å"}, "guest_to_neighbours_A": {"Cu": [2.54, 2.54, 2.54, 2.54, 2.54, 2.54, 2.69, 2.69, 2.69]}, "largest_move_of_the_host_A": 0.03, "guest_Bader_charge_e": 0.19, "change_in_work_function_eV": -0.01, "segregation_energy_eV": -0.48}, "change_in_work_of_separation_eV_per_guest": {"r²SCAN": -0.42, "PBEsol": -0.47, "RPBE": -0.3}, "at_this_coverage": {"r²SCAN": {"J_m2": -0.09, "percent_of_the_clean_work": -2.8}}, "agreement": "The methods agree on the sign. In r²SCAN, PBEsol and RPBE it lowers the work of this parting, which isn't the easiest. They span 0.17 eV, or 36% of the largest."}, "with_the_guest_on_the_face_of_the_other_material": {"form": "added, 1.7 Å beyond the outermost plane of the face of SiC", "r²SCAN": {"guest_to_neighbours_A": {"Si": [2.44, 2.44, 2.44], "C": [2.45]}, "largest_move_of_the_host_A": 0.11, "guest_Bader_charge_e": 0.17, "change_in_work_function_eV": -0.33, "segregation_energy_eV": -1.04}, "change_in_work_of_separation_eV_per_guest": {"r²SCAN": -0.98, "PBEsol": -1.3, "RPBE": -1.21}, "at_this_coverage": {"r²SCAN": {"J_m2": -0.22, "percent_of_the_clean_work": -6.6}}, "agreement": "The methods agree on the sign. In r²SCAN, PBEsol and RPBE it lowers the work of separation of the interface. They span 0.32 eV, or 25% of the largest."}, "notes_on_the_results": {"doubts": ["In r²SCAN, PBEsol and RPBE, on the faces, the cell without the guest is magnetic, and the guest can change its moments.", "The clean Cu parts more easily within itself, so this isn't where the joint would break, and its own atoms may also gain by staying on the other face."]}}, "structure": {"about": "The lowest form at the interface, relaxed in r²SCAN, in Å, from the guest outwards. The interface is normal to z.", "cell": [[8.849, 2.189, 0.0], [-6.32, 6.568, 0.0], [0.0, 0.0, 24.691]], "atoms": "Ga 0.00 0.00 0.00; Si -0.02 0.00 2.42; Cu -1.29 0.72 -2.01; Cu 0.02 -1.48 -2.01; Cu 1.27 0.76 -2.01; Cu -1.21 -2.25 0.06; Cu 2.55 0.08 0.06; Cu -1.34 2.18 0.06; Cu 1.36 -2.19 0.06; Cu -2.58 -0.08 0.07; Cu 1.22 2.27 0.07; C 1.25 1.23 3.00; C 0.42 -1.71 3.00; C -1.71 0.48 3.00; Cu -2.51 -1.48 -1.99; Cu -0.03 2.92 -1.99; Cu 2.54 -1.43 -1.99; Si 2.92 0.73 2.33; Si -0.85 -2.92 2.33; Si 2.11 -2.19 2.33; Si -2.12 2.18 2.33; Si 0.81 2.93 2.33; Si -2.98 -0.75 2.33; Cu -0.01 1.46 -4.06; Cu 1.27 -0.72 -4.06; Cu -1.26 -0.74 -4.06; Cu -3.80 0.74 -1.96; Cu 1.26 -3.66 -1.96; Cu 2.55 2.92 -1.96; Cu -3.78 2.16 0.22; Cu -2.56 2.94 -1.96; Cu -1.26 -3.69 -1.97; Cu 3.83 0.75 -1.97; Cu 3.80 -2.16 0.15; C 3.36 -0.97 3.00; C -0.87 3.41 3.00; C -2.54 -2.44 3.00; Cu 2.54 1.46 -4.04; Cu -2.54 1.47 -4.04; Cu 0.00 -2.93 -4.04; Cu 5.08 -0.02 0.15; Cu -5.08 0.01 0.22; Si 1.25 1.22 4.89; Si 0.41 -1.71 4.89; Si -1.71 0.48 4.89; C -3.80 2.67 2.99; C -4.66 -0.25 2.99; Cu 2.51 -2.91 -4.03; Cu 1.26 3.63 -4.03; Cu -3.78 -0.72 -4.03; Cu -2.53 -2.93 -4.03; Cu 3.80 -0.72 -4.03; Cu -1.28 3.65 -4.02; Cu 5.06 -1.46 -1.94; Si 5.04 -1.46 2.32; Si -5.07 1.46 2.35; C 1.67 -0.48 5.51; C -0.44 1.70 5.51; C -1.28 -1.22 5.51; Si 3.36 -0.97 4.89; Si -0.86 3.41 4.89; Si -2.54 -2.44 4.89; Cu -0.01 0.00 -6.11; C 2.51 2.43 5.52; C 0.83 -3.41 5.52; C -3.39 0.97 5.52; Cu 1.26 2.19 -6.10; Cu 1.26 -2.19 -6.10; Cu -2.53 0.00 -6.10; Cu 2.53 0.01 -6.10; Cu -1.28 2.20 -6.10; Cu -1.27 -2.20 -6.10; Cu -5.06 1.46 -4.04; Cu 6.30 -2.20 0.15; Cu -6.29 2.21 0.21; Si -3.81 2.67 4.90; Si -4.65 -0.24 4.90; C 3.77 -2.67 5.52; C 4.62 0.24 5.52; Cu 3.78 -2.18 -6.09; Cu -3.80 2.19 -6.10; Si 1.67 -0.49 7.41; Si -0.44 1.70 7.41; Si -1.28 -1.22 7.41; C -6.76 1.95 2.99; Cu 5.06 0.00 -6.09; Cu -5.06 0.00 -6.09; C -0.02 0.00 8.03; Si 2.51 2.43 7.42; Si 0.83 -3.41 7.42; Si -3.39 0.97 7.42; Cu 1.26 0.73 -8.16; Cu -0.01 -1.46 -8.16; Cu -1.28 0.73 -8.16; Si -6.76 1.95 4.90; C 2.93 0.72 8.04; C 2.09 -2.18 8.04; C 0.82 2.91 8.04; C -0.86 -2.92 8.04; C -2.12 2.19 8.04; C -2.96 -0.73 8.04; Cu 2.52 -1.45 -8.16; Cu -0.02 2.92 -8.16; Cu -2.53 -1.47 -8.16; Si 3.77 -2.67 7.42; Si 4.62 0.24 7.42; C 6.72 -1.95 5.52; Cu 1.25 -3.64 -8.14; Cu 2.52 2.92 -8.15; Cu -3.80 0.73 -8.14; Cu 3.79 0.73 -8.16; Cu -1.28 -3.66 -8.16; Cu -2.55 2.93 -8.16; Cu 6.31 -2.19 -6.09; Cu -6.33 2.18 -6.10; C 5.04 -1.46 8.05; C -5.07 1.46 8.03; Cu 5.05 -1.46 -8.17; Si -0.02 0.00 9.92; Si 6.72 -1.95 7.42; Cu 1.25 -0.71 -10.22; Cu -0.03 1.45 -10.22; Cu -1.27 -0.74 -10.22; Si 2.94 0.73 9.94; Si 2.08 -2.19 9.95; Si 0.83 2.91 9.95; Si -0.86 -2.93 9.94; Si -2.13 2.20 9.94; Si -2.96 -0.72 9.95; Cu 2.53 1.46 -10.21; Cu -0.02 -2.94 -10.21; Cu -2.55 1.48 -10.21; C 1.25 1.20 10.56; C 0.39 -1.70 10.56; C -1.69 0.50 10.56; Cu 2.50 -2.89 -10.22; Cu 1.23 3.62 -10.22; Cu -3.77 -0.73 -10.21; Cu 3.79 -0.71 -10.24; Cu -1.30 3.65 -10.24; Cu -2.54 -2.94 -10.24; C 3.35 -0.98 10.57; C -0.85 3.40 10.57; C -2.55 -2.43 10.57; Si -5.07 1.46 9.94; Si 5.04 -1.46 9.96; Cu -5.07 1.46 -10.20; C -4.64 -0.25 10.51; C -3.81 2.68 10.51; Cu -0.02 0.00 -12.31; Cu 1.29 2.08 -12.26; Cu 1.13 -2.17 -12.26; Cu -2.47 0.09 -12.26; Cu 2.55 -0.03 -12.31; Cu -1.28 2.24 -12.31; Cu -1.33 -2.21 -12.31; C -6.76 1.94 10.51; Cu -3.85 2.28 -12.23; Cu 3.73 -2.14 -12.32; Cu -4.98 -0.01 -12.23; Cu 5.11 0.01 -12.32; Cu -6.39 2.11 -12.23; Cu 6.28 -2.26 -12.32"}, "run_times": ["relaxations with the learned potential PET-MAD, which propose the guest's sites, 3 runs (108 to 163 atoms): 125 to 394 s each on 16 vCPUs (AMD EPYC).", "r²SCAN relaxation, 13 runs (108 to 163 atoms): 95 to 474 s each on 8 vCPUs (AMD EPYC, AMD EPYC 9755, Intel Xeon).", "r²SCAN single point, with a search for lower electronic states, in the DFT code, 9 runs (108 to 163 atoms): 354 to 1,076 s each on 16 vCPUs (AMD EPYC, Intel Xeon).", "PBEsol stresses of the perfect crystal, for its lattice, in the DFT code (1 atoms): 4 s on 16 vCPUs (AMD EPYC).", "PBEsol single point, with a search for lower electronic states, in the DFT code, 2 runs (108 atoms): 428 to 660 s each on 8 vCPUs (AMD EPYC, AMD EPYC 9755).", "RPBE stresses of the perfect crystal, for its lattice, in the DFT code (1 atoms): 5 s on 16 vCPUs (AMD EPYC).", "RPBE single point, with a search for lower electronic states, in the DFT code, 2 runs (108 atoms): 426 to 583 s each on 8 vCPUs (AMD EPYC, AMD EPYC 9755).", "r²SCAN single point, with a search for lower electronic states, in the DFT code, 2 runs (163 atoms): 42 to 86 s each on one H200.", "PBEsol single point, with a search for lower electronic states, in the DFT code (163 atoms): 377 s on 16 vCPUs (AMD EPYC).", "PBEsol single point, with a search for lower electronic states, in the DFT code, 2 runs (163 atoms): 23 to 76 s each on one H200.", "RPBE single point, with a search for lower electronic states, in the DFT code (163 atoms): 706 s on 16 vCPUs (AMD EPYC 9755).", "RPBE single point, with a search for lower electronic states, in the DFT code, 2 runs (163 atoms): 25 to 63 s each on one H200.", "r²SCAN relaxation (163 atoms): 30 s on one H200.", "r²SCAN relaxation, 3 runs (163 to 164 atoms): 333 to 754 s each on 16 vCPUs (AMD EPYC).", "r²SCAN relaxation (163 atoms): 27 s on one H100.", "r²SCAN single point, with a search for lower electronic states, in the DFT code, 2 runs (163 to 164 atoms): 93 to 106 s each on one H100.", "PBEsol single point, with a search for lower electronic states, in the DFT code, 2 runs (163 to 164 atoms): 73 to 79 s each on one H100.", "RPBE single point, with a search for lower electronic states, in the DFT code, 2 runs (163 to 164 atoms): 64 to 74 s each on one H100."]}